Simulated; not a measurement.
{"formula": "Ca6ZrO8", "space_group": "Fm-3m", "property": "lattice thermal conductivity", "of": {"temperature_K": 600}, "method": {"name": "the phonons' Boltzmann equation with three-phonon, four-phonon and isotope scattering, and wave-like tunnelling between branches, on forces from r²SCAN", "program": "The DFT code, phono3py 4.13 and FourPhonon 1.3, with our own scripts for the force constants", "known_error": "In our test of r²SCAN near 300 K on 7 crystals with such strongly damped phonons, it was typically a factor of 1.4 from the measured value, and mostly too low."}, "notes": ["The crystal is taken as perfectly ordered, and any mixing of its elements on one kind of site, as in a solid solution, would usually lower the conductivity, and greatly if their masses differ widely.", "The conductivity is a mean over directions, for the perfect lattice as it is at 0 K, whether or not that survives to this temperature.", "The force constants were fitted to the forces in 42 randomly displaced supercells, with Born charges found by perturbation theory with r²SCAN.", "The strongest bonds set the cubic forces' share, which says little of a loosely held atom.", "The carriers' medians are weighted by the heat that each mode carries, and that of the free path needn't be the product of the other two. These medians follow whichever modes still carry the heat, so more scattering can raise them.", "Branches are counted from the lowest at each wavevector.", "The phonons' mesh has 729 wavevectors, and a listed mode's share of the heat is that of all its equivalent wavevectors together. The modes nearest Γ also stand for the longer waves that the mesh misses, so their shares, and those of the lowest frequencies, depend on the mesh.", "Tunnelling between branches is in the conductivity, and is left out of the shares of the heat and of the medians.", "The grains' walls are taken to scatter every phonon.", "An element's sites are numbered in the order in which the structure lists them.", "Wavevectors q are in the reciprocal axes of the conventional cell.", "The remaining notes are on the crystal's structure and ground state.", "The gap in r²SCAN is typically 20 to 30% too narrow, by our tests."], "caution": "Some of these results are doubtful; see the notes after them.", "values": {"conductivity_W_per_m_K": 3.8, "isotopically_pure_conductivity_W_per_m_K": 3.8, "conductivity_in_100_nm_grains_W_per_m_K": 2.9, "frequency_below_which_heat_is_carried_in_100_nm_grains_cm-1": {"50%": 95, "90%": 253}, "percent_of_heat_by_the_lowest_three_branches_in_100_nm_grains": 72, "lattice_thermal_diffusivity_mm2_per_s": 1.4, "isochoric_heat_capacity_MJ_per_m3_K": 2.72, "heat_carriers": {"median_free_path_nm": 28, "median_speed_km_per_s": 4.3, "median_lifetime_ps": 5.0, "percent_of_heat_capacity_that_carries_half_the_heat": 0.51}, "frequency_below_which_heat_is_carried_cm-1": {"50%": 76, "90%": 211}, "percent_of_heat_by_frequency_cm-1": {"0 to 50": 17, "50 to 100": 47, "100 to 150": 18, "150 to 200": 5, "200 to 250": 4, "250 to 300": 2, "300 to 350": 1, "over 350": 4}, "percent_of_heat_by_branch": {"1": 21, "2": 35, "3": 24, "4": 1, "5": 1, "6": 3, "7 to 45": 16}, "modes_that_carry_the_most_heat": [{"branch": 3, "at": "q = (1/9, 1/9, 1/9)", "equivalent_wavevectors": 8, "frequency_cm-1": 52, "speed_km_per_s": 7.6, "lifetime_ps": 15, "percent_of_heat": 10.4}, {"branch": 1, "at": "q = (2/9, 0, 0)", "equivalent_wavevectors": 6, "frequency_cm-1": 35, "speed_km_per_s": 4.4, "lifetime_ps": 30, "percent_of_heat": 4.9}, {"branch": 2, "at": "q = (2/9, 0, 0)", "equivalent_wavevectors": 6, "frequency_cm-1": 35, "speed_km_per_s": 4.4, "lifetime_ps": 30, "percent_of_heat": 4.9}, {"branch": 2, "at": "q = (2/9, 2/9, 0)", "equivalent_wavevectors": 12, "frequency_cm-1": 50, "speed_km_per_s": 4.5, "lifetime_ps": 16, "percent_of_heat": 4.7}, {"branch": 1, "at": "q = (1/3, 1/9, 1/9)", "equivalent_wavevectors": 24, "frequency_cm-1": 57, "speed_km_per_s": 4.1, "lifetime_ps": 8.4, "percent_of_heat": 3.5}, {"branch": 2, "at": "q = (1/3, 1/9, 1/9)", "equivalent_wavevectors": 24, "frequency_cm-1": 58, "speed_km_per_s": 4.3, "lifetime_ps": 7.4, "percent_of_heat": 3.5}, {"branch": 1, "at": "q = (1/9, 1/9, 1/9)", "equivalent_wavevectors": 8, "frequency_cm-1": 30, "speed_km_per_s": 4.4, "lifetime_ps": 15, "percent_of_heat": 3.4}, {"branch": 2, "at": "q = (1/9, 1/9, 1/9)", "equivalent_wavevectors": 8, "frequency_cm-1": 30, "speed_km_per_s": 4.4, "lifetime_ps": 15, "percent_of_heat": 3.4}], "heat_capacity_weighted_anharmonic_linewidth_percent_of_frequency": 4.7, "cubic_forces_at_classical_thermal_displacements_percent_of_harmonic": 21, "four_phonon_percent_of_heat_carrying_phonons_scattering": 8, "tunnelling_percent_of_conductivity": 15}, "structure": {"cell": {"a": 9.542}, "sites": [["Ca", "24d", 0, 0.25, 0.25], ["Zr", "4a", 0, 0, 0], ["O", "8c", 0.25, 0.25, 0.25], ["O", "24e", 0.2214, 0, 0]], "relaxed_in": "r²SCAN", "starting_structure": "a calculated one, made by putting other elements into a structure from the Materials Project or the Crystallography Open Database and relaxing it with the learned potential PET-OMat"}, "ground_state": {"method": "r²SCAN", "program": "dft", "energy_above_hull_meV_per_atom": 16, "magnetic_order": "none"}, "notes_on_the_results": {"notes": ["The conductivity would be 9% higher without four-phonon scattering, and unchanged in the relaxation-time approximation.", "Our own correction for the longest sound waves, which phono3py's mesh samples poorly, gives 13% of the conductivity.", "Tunnelling isn't calculated again for the mean values without four-phonon scattering, with one isotope of each element and in grains, but is held at 0.58 W/(m K).", "By the fitted force constants, the lowest optical mode at Γ is 120 cm⁻¹, with 97% of its kinetic energy on Ca; and the lowest mode of the waves that double the cell, at L, is 100 cm⁻¹, moving the atoms mostly across the wavevector, with 55% of its kinetic energy on Ca, 26% on Zr and 18% on O (15% on O2).", "At 600 K its phonons are strongly damped. Heat then also shifts their frequencies, which is left out, and can change the value by a third or more.", "A separate calculation of its harmonic spectrum, by frozen waves, found no imaginary mode at its own wavevectors."]}, "run_times": {"this_property": ["Drawing of randomly displaced supercells: 1 s on 4 vCPUs (AMD EPYC).", "r²SCAN single point, 36 runs: from 12 s (45 atoms, 4 k-points) to 33 s (45 atoms, 9 k-points) on 4 vCPUs (AMD EPYC), summing to 11 min.", "r²SCAN single point, 10 runs (75 atoms): from 10 s (4 k-points) to 21 s (2×2×2 k-mesh) on 16 vCPUs (AMD EPYC), summing to 2.3 min.", "r²SCAN DFPT permittivity and Born charges with their ground state (15 atoms, 4×4×4 k-mesh, further k-points of its own for the field's response): 11 s on 16 vCPUs (AMD EPYC).", "phono3py and FourPhonon, phonon Boltzmann transport with three-phonon scattering and randomly sampled four-phonon processes, after a fit of force constants to given forces (15 atoms, 729 three-phonon q-points): 1.7 min on 16 vCPUs (AMD EPYC).", "Together these used 1.8 vCPU-hours."]}}